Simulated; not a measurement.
{"formula": "MgZr4Se8", "space_group": "C2/m", "property": "electric field gradients and quadrupole couplings", "method": {"name": "r²SCAN", "program": "dft", "known_error": "In our tests on 74 crystals, 83 quadrupole couplings of various elements lay typically 10% from the measured ones, and within 25% four times in five, though small ones can be far off."}, "notes": ["The gradients are for atoms at rest. Vzz is the tensor's principal value of largest size. A coupling is the size of eQVzz/h, for the isotope's tabulated quadrupole moment Q (Stone, IAEA, INDC(NDS)-0833, 2021). A site's number counts its element's sites in the structure's order."], "caution": "Some of these results are doubtful; see the notes after them.", "structure": {"cell": {"a": 13.04, "b": 7.549, "c": 9.178, "beta": 134.71}, "sites": [["Mg", "2a", 0, 0, 0], ["Zr", "4h", 0, 0.2588, 0.5], ["Zr", "4i", 0.2603, 0, 0.5144], ["Se", "4i", 0.0343, 0, 0.7393], ["Se", "4i", 0.4562, 0, 0.247], ["Se", "8j", 0.2094, 0.2471, 0.2494]], "relaxed_in": "r²SCAN", "starting_structure": "a calculated one from the Alexandria database"}, "values": {"sites": {"Mg": {"Vzz_1e21_V_per_m2": -0.66, "asymmetry": 0.04, "Vzz_axis": "at 52° to its shortest bond (to Se)", "isotope": "25Mg", "quadrupole_coupling_size_MHz": 3.16, "highest_NQR_line_MHz": 0.949}, "Zr1": {"Vzz_1e21_V_per_m2": -3.36, "asymmetry": 0.43, "isotope": "91Zr", "quadrupole_coupling_size_MHz": 14.3, "highest_NQR_line_MHz": 4.15}, "Zr2": {"Vzz_1e21_V_per_m2": -3.61, "asymmetry": 0.24, "isotope": "91Zr", "quadrupole_coupling_size_MHz": 15.3, "highest_NQR_line_MHz": 4.55}, "Se1": {"Vzz_1e21_V_per_m2": 3.74, "asymmetry": 0.69}, "Se2": {"Vzz_1e21_V_per_m2": -1.18, "asymmetry": 0.72}, "Se3": {"Vzz_1e21_V_per_m2": -3.51, "asymmetry": 0.95}}}, "ground_state": {"method": "r²SCAN", "program": "dft", "energy_above_hull_meV_per_atom": 6, "magnetic_order": "none"}, "notes_on_the_results": {"notes": ["At Zr1, Zr2, Se1, Se2 and Se3, a coarser mesh of k-points may change the gradient by up to a quarter, or by 0.04 × 10²¹ V/m² where it is small.", "Where the asymmetry is near 1, Vzz's sign and axis say little."]}, "run_times": {"this_property": ["r²SCAN single point with electric field gradients, 2 runs (13 atoms): 18 s (288 k-points) and 27 s (648 k-points) on 16 vCPUs."]}}